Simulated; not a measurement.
{"subject": "A step of wet etching: the Si–N bond of Si(NH₂)₃–NHSi(NH₂)₃, attacked in water by HF, with 3 further water molecules", "context": "The cluster is a free molecule that stands for one site of silicon nitride, with no lattice to hold it. The etchant is met in dilute HF. Clusters and etchants are crossed systematically, so this needn't be a workable etch, and one step's rate isn't a film's etch rate.", "cluster_smiles": "N[Si](N)(N)[NH:2][Si:1](N)(N)N", "etchant_smiles": "[FH:3]", "numbered_atoms": "1 is the centre, 2 leaves it, and 3 or an atom like it attacks. Protons on N, O, S and halogens are free to move, so the names are of the starting forms.", "total_charge": 0, "method": {"search": "A learned potential (OrbMol-v2), with a correction for the solvent that we fitted to DFT, searched at random for the complexes, intermediates and saddles, with protons passing directly or by way of the other molecules. It kept only paths on which the named etchant breaks the named bond, though a water may bind the centre too, and which leave the cluster's other bonds whole. So an attack by another of the molecules, on another bond or on a capping group may be faster. Most of that search ran on a quicker network that we taught to copy the potential, which then refined the lowest. All structures are closed shells, so no path by way of radicals, or of the solid's own electrons and holes, was searched.", "structures_and_vibrations": "B3LYP-D4 in PySCF, in a C-PCM continuum of water with SMD's radii (but at least 2 Å for metals), then converged the lowest candidates, followed each saddle downhill to both its ends by relaxations in short steps, and gave the vibrations, by differences of its forces. Its basis is def2-SVP on H to F, and def2-TZVP on heavier atoms without the main groups' f functions, with diffuse functions on N, chalcogens and halogens. Every structure, vibration and energy here is from DFT or beyond. ", "energies": "Final energies are single points by PySCF, in the def2-TZVPD basis with density fitting, in SMD's continuum of water at 25 °C, with SMD18's radii for Br and I and at least 2 Å for each metal. Elements past Kr have def2's scalar-relativistic core potentials, and there is no other relativity, no spin–orbit coupling and no counterpoise correction. The second continuum is C-PCM, with 1.2 times the van der Waals radii (1.32 Å for H, and at least 2.4 Å for metals) and no surface tensions. The values in a vacuum are on the same structures. There most ions with two or more negative charges don't bind their last electrons, which only the basis holds in. CCSD(T) is a composite estimate of its basis limit in a vacuum, with ωB97M-V's solvation energy added: Hartree–Fock in quadruple zeta, MP2's correlation extrapolated from triple and quadruple zeta (both by PySCF), and Psi4's DLPNO-CCSD(T) less its local MP2 in triple zeta, with its normal cut-offs, but for a tight one on pairs and looser ones on triples. The bases are jun-cc-pV(n+d)Z for H, B to F and Al to Cl, cc-pwCVnZ for the d block, and aug-cc-pwCVnZ less its highest diffuse shell for the heavier p block, with core potentials from Cu on. The d block's outer cores and the heavier p block's d shells are correlated, and other cores are frozen. On 14 small reactions of ours, the local approximation was 0.014 eV (0.6% of their mean size) from canonical CCSD(T) on average, and at most 0.04 eV (3%), and bound every complex a little too weakly.", "charges_and_bond_orders": "Charges, Wiberg's bond orders (both in intrinsic atomic orbitals) and frontier levels are ωB97M-V's in SMD. Atoms are numbered by their lines in that point's own structure, and angles are in degrees.", "free_energies": "A free energy adds to each method's energy the zero-point and thermal terms of a rigid rotor and harmonic oscillator, with Grimme's free-rotor entropy for soft modes, at 1 mol/L. Each state is the lowest arrangement that was found for it, with no symmetry number or entropy of conformers, so values are for one bond. Changes of conformer and of hydrogen bonds, the moves of protons away from an intermediate's centre or within the reactants' and products' complexes, and a metal's uptake of water are all taken to be fast.", "barriers_and_rates": "The barrier is the largest rise in free energy along the path, from the separate reactants, their complex, or any intermediate that is reached before that rise's top. B3LYP-D4, with estimated thermal terms, judges which minima off the path are so reached. But where such a minimum seemed deep enough to raise the barrier, and its way in lay within about 30 kJ/mol of that top, ωB97M-V at 25 °C settles it for all methods. Every method's barrier is along the path that is lowest by ωB97M-V, which needn't be its own lowest. Rates are Eyring's, with no tunnelling or recrossing. The continuum is that of pure water at 25 °C at every temperature, which is a rough stand-in for a hot or concentrated bath, and its own entropy is counted in the energy. Bringing molecules together costs a gas's entropy here, so a barrier from the separate reactants probably grows too fast with temperature, by roughly 15 kJ/mol in 100 K, and these rates give no reliable activation energy."}, "known_errors": "These calculations missed their check against measurements, in every method. On 31 measured rates of molecules in water, ωB97M-V's barriers are 13 kJ/mol (17%) off on average, which is over a hundredfold in rate. It orders 49 of 53 clearly different pairs of molecules' rates rightly, but its differences are about as far off as the measured ones are large. Against 19 etch rates of Si, Ge and their compounds, each taken as one site's barrier, it's 27 kJ/mol (30%) off, and orders only 16 of 21 clear pairs rightly, so it doesn't predict selectivities. Its 22 activation energies are 30 kJ/mol (51%) too low on average. No molecule tested an oxidation, fluoride's attack on Si, or any bond of Si or Ge but Si–O, and nothing tested HfO₂, ZrO₂, a low-k film or any III–V compound but AlN. For Si–N bonds, ωB97M-V's barriers are 38 kJ/mol (40%) too low on average against six etch rates of silicon nitride, and they wrongly make it faster than silica in dilute HF. In our own tests, three new searches in place of the one, with an earlier and less thorough way of following them up, moved 102 barriers by 4 kJ/mol (6%) on average, 13 of them by over 10, and by at most 26. Converging and vibrating the structures again in a triple-zeta basis on every atom moved 21 smaller cases' barriers by 1.2 kJ/mol (1.4%) on average, and by at most 4. The forces leave out the grid's response. Adding it, on a finer grid, moved 34 structures' free energies by 0.3 kJ/mol on average (0.4% of a typical barrier), and by at most 3.", "separate_reactants": {"about": "The zero of every level is the cluster alone at 1 mol/L, and the etchant together with its waters at 1 mol/L, each in the continuum.", "cluster": {"centre": "Si6", "centre's_charge": 1.73, "centre's_neighbours": [{"atoms": "Si6–N5", "group": "NH(Si), which leaves", "length_ang": 1.728, "bond_order": 0.76, "charge": -1.21, "hydrogen_bonds_accepted": 0}, {"atoms": "Si6–N7", "group": "NH₂", "length_ang": 1.723, "bond_order": 0.8, "charge": -1.06, "hydrogen_bonds_accepted": 0, "angle_from_the_leaving_atom": 121}, {"atoms": "Si6–N8", "group": "NH₂", "length_ang": 1.724, "bond_order": 0.79, "charge": -1.06, "hydrogen_bonds_accepted": 0, "angle_from_the_leaving_atom": 105}, {"atoms": "Si6–N9", "group": "NH₂", "length_ang": 1.728, "bond_order": 0.8, "charge": -1.06, "hydrogen_bonds_accepted": 0, "angle_from_the_leaving_atom": 104}], "highest_filled_eV": -8.994, "lowest_empty_eV": 0.73}, "etchant_with_its_waters": {"molecules": "HF + 3 H₂O", "highest_filled_eV": -11.694}}, "mechanism": "associative: the centre takes a new group, and the bond breaks afterwards", "lowest_path_found": [{"point": "the reactants' complex", "molecules": "Si₂H₁₄N₇⁺ + F⁻ + 3 H₂O", "free_energy_at_25_C_kJ_per_mol": {"ωB97M-V": -13.0, "PBE0-D3(BJ)": -22.0, "r²SCAN-D4": -22.6, "LC-ωPBE-D3(BJ)": -18.6, "ωB97M-V in C-PCM": -2.3}, "energy_without_thermal_terms_by_ωB97M-V_kJ_per_mol": -83.2, "centre": "Si6", "centre's_charge": 1.77, "centre's_neighbours": [{"atoms": "Si6–N5", "group": "NH(Si), which leaves", "length_ang": 1.705, "bond_order": 0.81, "charge": -1.21, "hydrogen_bonds_accepted": 0}, {"atoms": "Si6–N7", "group": "NH₃", "length_ang": 1.849, "bond_order": 0.53, "charge": -0.82, "hydrogen_bonds_accepted": 0, "angle_from_the_leaving_atom": 105}, {"atoms": "Si6–N8", "group": "NH₂", "length_ang": 1.688, "bond_order": 0.89, "charge": -1.04, "hydrogen_bonds_accepted": 0, "angle_from_the_leaving_atom": 110}, {"atoms": "Si6–N9", "group": "NH₂", "length_ang": 1.697, "bond_order": 0.87, "charge": -1.04, "hydrogen_bonds_accepted": 0, "angle_from_the_leaving_atom": 119}]}, {"point": "saddle 1", "what": "Between the two ends of its descents, Si6–F10 forms.", "unstable_mode_per_cm": "164i", "that_mode_mostly_changes": ["Si6–F10"], "free_energy_at_25_C_kJ_per_mol": {"ωB97M-V": 16.9, "PBE0-D3(BJ)": 14.1, "r²SCAN-D4": 10.9, "LC-ωPBE-D3(BJ)": 15.9, "ωB97M-V in C-PCM": 25.6}, "energy_without_thermal_terms_by_ωB97M-V_kJ_per_mol": -62.7, "centre": "Si6", "centre's_charge": 1.75, "centre's_neighbours": [{"atoms": "Si6–N5", "group": "NH(Si), which leaves", "length_ang": 1.719, "bond_order": 0.79, "charge": -1.18, "hydrogen_bonds_accepted": 0}, {"atoms": "Si6–N7", "group": "NH₃", "length_ang": 1.865, "bond_order": 0.51, "charge": -0.78, "hydrogen_bonds_accepted": 0, "angle_from_the_leaving_atom": 113}, {"atoms": "Si6–N8", "group": "NH₂", "length_ang": 1.733, "bond_order": 0.78, "charge": -1.07, "hydrogen_bonds_accepted": 0, "angle_from_the_leaving_atom": 102}, {"atoms": "Si6–N9", "group": "NH₂", "length_ang": 1.705, "bond_order": 0.85, "charge": -1.04, "hydrogen_bonds_accepted": 0, "angle_from_the_leaving_atom": 126}, {"atoms": "Si6–F10", "group": "F", "length_ang": 2.28, "bond_order": 0.18, "charge": -0.74, "hydrogen_bonds_accepted": 1, "angle_from_the_leaving_atom": 79}]}, {"point": "intermediate 1", "what": "an adduct", "molecules": "Si₂H₁₄N₇F + 3 H₂O", "free_energy_at_25_C_kJ_per_mol": {"ωB97M-V": -46.1, "PBE0-D3(BJ)": -52.5, "r²SCAN-D4": -54.4, "LC-ωPBE-D3(BJ)": -50.9, "ωB97M-V in C-PCM": -36.1}, "energy_without_thermal_terms_by_ωB97M-V_kJ_per_mol": -127.5, "centre": "Si6", "centre's_charge": 1.77, "centre's_neighbours": [{"atoms": "Si6–N5", "group": "NH(Si), which leaves", "length_ang": 1.751, "bond_order": 0.72, "charge": -1.2, "hydrogen_bonds_accepted": 0}, {"atoms": "Si6–N7", "group": "NH₂", "length_ang": 1.731, "bond_order": 0.8, "charge": -1.05, "hydrogen_bonds_accepted": 0, "angle_from_the_leaving_atom": 122}, {"atoms": "Si6–N8", "group": "NH₃", "length_ang": 2.027, "bond_order": 0.4, "charge": -0.77, "hydrogen_bonds_accepted": 0, "angle_from_the_leaving_atom": 91}, {"atoms": "Si6–N9", "group": "NH₂", "length_ang": 1.765, "bond_order": 0.71, "charge": -1.01, "hydrogen_bonds_accepted": 1, "angle_from_the_leaving_atom": 116}, {"atoms": "Si6–F10", "group": "F", "length_ang": 1.725, "bond_order": 0.48, "charge": -0.66, "hydrogen_bonds_accepted": 0, "angle_from_the_leaving_atom": 92}]}, {"point": "saddle 2", "what": "Between the two ends of its descents, H31 moves from O12 to N5.", "unstable_mode_per_cm": "600i", "that_mode_mostly_changes": ["O12–H31", "N5–H31"], "free_energy_at_25_C_kJ_per_mol": {"ωB97M-V": -8.8, "PBE0-D3(BJ)": -17.3, "r²SCAN-D4": -25.9, "LC-ωPBE-D3(BJ)": -16.9, "ωB97M-V in C-PCM": 9.1}, "energy_without_thermal_terms_by_ωB97M-V_kJ_per_mol": -84.6, "note": "By ωB97M-V, with the thermal terms, it lies under a neighbouring minimum, and so is no barrier from that side.", "centre": "Si6", "centre's_charge": 1.77, "centre's_neighbours": [{"atoms": "Si6–N5", "group": "NH₂(Si), which leaves", "length_ang": 1.835, "bond_order": 0.58, "charge": -1.03, "hydrogen_bonds_accepted": 0}, {"atoms": "Si6–N7", "group": "NH₂", "length_ang": 1.735, "bond_order": 0.79, "charge": -1.01, "hydrogen_bonds_accepted": 1, "angle_from_the_leaving_atom": 113}, {"atoms": "Si6–N8", "group": "NH₃", "length_ang": 2.004, "bond_order": 0.42, "charge": -0.76, "hydrogen_bonds_accepted": 0, "angle_from_the_leaving_atom": 88}, {"atoms": "Si6–N9", "group": "NH₂", "length_ang": 1.715, "bond_order": 0.83, "charge": -1.03, "hydrogen_bonds_accepted": 0, "angle_from_the_leaving_atom": 116}, {"atoms": "Si6–F10", "group": "F", "length_ang": 1.712, "bond_order": 0.49, "charge": -0.65, "hydrogen_bonds_accepted": 0, "angle_from_the_leaving_atom": 90}], "other_changing_bonds": [{"atoms": "N5–H31", "length_ang": 1.196, "bond_order": 0.53}, {"atoms": "O12–H31", "length_ang": 1.349, "bond_order": 0.32}]}, {"point": "intermediate 2", "what": "an adduct", "molecules": "Si₂H₁₅N₇F⁺ + OH⁻ + 2 H₂O", "free_energy_at_25_C_kJ_per_mol": {"ωB97M-V": -3.6, "PBE0-D3(BJ)": -10.6, "r²SCAN-D4": -18.0, "LC-ωPBE-D3(BJ)": -9.9, "ωB97M-V in C-PCM": 7.8}, "energy_without_thermal_terms_by_ωB97M-V_kJ_per_mol": -80.6, "centre": "Si6", "centre's_charge": 1.77, "centre's_neighbours": [{"atoms": "Si6–N5", "group": "NH₂(Si), which leaves", "length_ang": 1.868, "bond_order": 0.53, "charge": -0.99, "hydrogen_bonds_accepted": 0}, {"atoms": "Si6–N7", "group": "NH₂", "length_ang": 1.711, "bond_order": 0.84, "charge": -1.03, "hydrogen_bonds_accepted": 0, "angle_from_the_leaving_atom": 114}, {"atoms": "Si6–N8", "group": "NH₃", "length_ang": 1.973, "bond_order": 0.44, "charge": -0.77, "hydrogen_bonds_accepted": 0, "angle_from_the_leaving_atom": 90}, {"atoms": "Si6–N9", "group": "NH₂", "length_ang": 1.719, "bond_order": 0.81, "charge": -1.03, "hydrogen_bonds_accepted": 0, "angle_from_the_leaving_atom": 114}, {"atoms": "Si6–F10", "group": "F", "length_ang": 1.716, "bond_order": 0.48, "charge": -0.65, "hydrogen_bonds_accepted": 0, "angle_from_the_leaving_atom": 89}]}, {"point": "saddle 3", "what": "Between the two ends of its descents, H33 moves from N8 to O12.", "unstable_mode_per_cm": "1025i", "that_mode_mostly_changes": ["N8–H33", "O12–H33"], "free_energy_at_25_C_kJ_per_mol": {"ωB97M-V": 7.3, "PBE0-D3(BJ)": -1.8, "r²SCAN-D4": -8.1, "LC-ωPBE-D3(BJ)": -1.4, "ωB97M-V in C-PCM": 23.4}, "energy_without_thermal_terms_by_ωB97M-V_kJ_per_mol": -59.8, "centre": "Si6", "centre's_charge": 1.75, "centre's_neighbours": [{"atoms": "Si6–N5", "group": "NH₂(Si), which leaves", "length_ang": 1.903, "bond_order": 0.48, "charge": -0.95, "hydrogen_bonds_accepted": 0}, {"atoms": "Si6–N7", "group": "NH₂", "length_ang": 1.716, "bond_order": 0.84, "charge": -1.03, "hydrogen_bonds_accepted": 0, "angle_from_the_leaving_atom": 114}, {"atoms": "Si6–N8", "group": "NH₂", "length_ang": 1.879, "bond_order": 0.55, "charge": -0.9, "hydrogen_bonds_accepted": 1, "angle_from_the_leaving_atom": 88}, {"atoms": "Si6–N9", "group": "NH₂", "length_ang": 1.722, "bond_order": 0.81, "charge": -1.03, "hydrogen_bonds_accepted": 0, "angle_from_the_leaving_atom": 113}, {"atoms": "Si6–F10", "group": "F", "length_ang": 1.752, "bond_order": 0.45, "charge": -0.64, "hydrogen_bonds_accepted": 1, "angle_from_the_leaving_atom": 87}], "other_changing_bonds": [{"atoms": "N8–H33", "length_ang": 1.291, "bond_order": 0.44}, {"atoms": "O12–H33", "length_ang": 1.222, "bond_order": 0.43}]}, {"point": "intermediate 3", "what": "an adduct", "molecules": "Si₂H₁₄N₇F + 3 H₂O", "free_energy_at_25_C_kJ_per_mol": {"ωB97M-V": -24.3, "PBE0-D3(BJ)": -29.1, "r²SCAN-D4": -30.1, "LC-ωPBE-D3(BJ)": -29.8, "ωB97M-V in C-PCM": -10.7}, "energy_without_thermal_terms_by_ωB97M-V_kJ_per_mol": -94.8, "centre": "Si6", "centre's_charge": 1.77, "centre's_neighbours": [{"atoms": "Si6–N5", "group": "NH₂(Si), which leaves", "length_ang": 2.106, "bond_order": 0.35, "charge": -0.95, "hydrogen_bonds_accepted": 0}, {"atoms": "Si6–N7", "group": "NH₂", "length_ang": 1.728, "bond_order": 0.8, "charge": -1.05, "hydrogen_bonds_accepted": 0, "angle_from_the_leaving_atom": 86}, {"atoms": "Si6–N8", "group": "NH₂", "length_ang": 1.757, "bond_order": 0.72, "charge": -1.0, "hydrogen_bonds_accepted": 1, "angle_from_the_leaving_atom": 87}, {"atoms": "Si6–N9", "group": "NH₂", "length_ang": 1.75, "bond_order": 0.74, "charge": -1.01, "hydrogen_bonds_accepted": 1, "angle_from_the_leaving_atom": 88}, {"atoms": "Si6–F10", "group": "F", "length_ang": 1.712, "bond_order": 0.49, "charge": -0.66, "hydrogen_bonds_accepted": 0, "angle_from_the_leaving_atom": 178}]}, {"point": "saddle 4", "what": "Between the two ends of its descents, Si6–N5 breaks.", "unstable_mode_per_cm": "80i", "that_mode_mostly_changes": ["N5–Si6"], "free_energy_at_25_C_kJ_per_mol": {"ωB97M-V": -20.4, "PBE0-D3(BJ)": -23.0, "r²SCAN-D4": -25.2, "LC-ωPBE-D3(BJ)": -20.6, "ωB97M-V in C-PCM": -8.7}, "energy_without_thermal_terms_by_ωB97M-V_kJ_per_mol": -82.4, "centre": "Si6", "centre's_charge": 1.84, "centre's_neighbours": [{"atoms": "Si6–N5", "group": "NH₂(Si), which leaves", "length_ang": 2.806, "bond_order": 0.09, "charge": -1.02, "hydrogen_bonds_accepted": 0}, {"atoms": "Si6–N7", "group": "NH₂", "length_ang": 1.71, "bond_order": 0.82, "charge": -1.05, "hydrogen_bonds_accepted": 0, "angle_from_the_leaving_atom": 80}, {"atoms": "Si6–N8", "group": "NH₂", "length_ang": 1.728, "bond_order": 0.77, "charge": -1.02, "hydrogen_bonds_accepted": 1, "angle_from_the_leaving_atom": 78}, {"atoms": "Si6–N9", "group": "NH₂", "length_ang": 1.732, "bond_order": 0.76, "charge": -1.02, "hydrogen_bonds_accepted": 1, "angle_from_the_leaving_atom": 79}, {"atoms": "Si6–F10", "group": "F", "length_ang": 1.648, "bond_order": 0.58, "charge": -0.61, "hydrogen_bonds_accepted": 0, "angle_from_the_leaving_atom": 178}]}, {"point": "the products' complex", "molecules": "SiH₈N₃OF + SiH₈N₄ + 2 H₂O", "free_energy_at_25_C_kJ_per_mol": {"ωB97M-V": -78.5, "PBE0-D3(BJ)": -76.9, "r²SCAN-D4": -86.4, "LC-ωPBE-D3(BJ)": -75.6, "ωB97M-V in C-PCM": -75.1}, "energy_without_thermal_terms_by_ωB97M-V_kJ_per_mol": -153.2, "centre": "Si6", "centre's_charge": 1.79, "centre's_neighbours": [{"atoms": "Si6–N5", "group": "NH₂(Si), which leaves", "length_ang": 3.909, "bond_order": 0, "charge": -1.02, "hydrogen_bonds_accepted": 1}, {"atoms": "Si6–N7", "group": "NH₃", "length_ang": 2.001, "bond_order": 0.4, "charge": -0.78, "hydrogen_bonds_accepted": 0}, {"atoms": "Si6–N8", "group": "NH₂", "length_ang": 1.729, "bond_order": 0.8, "charge": -1.05, "hydrogen_bonds_accepted": 0}, {"atoms": "Si6–N9", "group": "NH₂", "length_ang": 1.744, "bond_order": 0.75, "charge": -1.04, "hydrogen_bonds_accepted": 1}, {"atoms": "Si6–F10", "group": "F", "length_ang": 1.729, "bond_order": 0.47, "charge": -0.65, "hydrogen_bonds_accepted": 1}, {"atoms": "Si6–O11", "group": "OH", "length_ang": 1.676, "bond_order": 0.7, "charge": -0.96, "hydrogen_bonds_accepted": 0}]}], "another_path": {"mechanism": "associative: the centre takes a new group, and the bond breaks afterwards", "points": ["the reactants' complex", "saddle 1", "intermediate 1", {"point": "saddle 5", "what": "Between the two ends of its descents, H23 moves from N8 to O11, H28 moves from O11 to O12 and H31 moves from O12 to N5.", "unstable_mode_per_cm": "1005i", "that_mode_mostly_changes": ["O11–H23", "N8–H23"], "free_energy_at_25_C_kJ_per_mol": {"ωB97M-V": 16.5, "PBE0-D3(BJ)": 5.2, "r²SCAN-D4": -1.0, "LC-ωPBE-D3(BJ)": 7.3, "ωB97M-V in C-PCM": 27.7}, "energy_without_thermal_terms_by_ωB97M-V_kJ_per_mol": -48.3, "centre": "Si6", "centre's_charge": 1.76, "centre's_neighbours": [{"atoms": "Si6–N5", "group": "NH₂(Si), which leaves", "length_ang": 1.903, "bond_order": 0.49, "charge": -0.96, "hydrogen_bonds_accepted": 0}, {"atoms": "Si6–N7", "group": "NH₂", "length_ang": 1.717, "bond_order": 0.84, "charge": -1.03, "hydrogen_bonds_accepted": 0, "angle_from_the_leaving_atom": 115}, {"atoms": "Si6–N8", "group": "NH₃", "length_ang": 1.885, "bond_order": 0.54, "charge": -0.89, "hydrogen_bonds_accepted": 0, "angle_from_the_leaving_atom": 90}, {"atoms": "Si6–N9", "group": "NH₂", "length_ang": 1.731, "bond_order": 0.8, "charge": -1.02, "hydrogen_bonds_accepted": 1, "angle_from_the_leaving_atom": 114}, {"atoms": "Si6–F10", "group": "F", "length_ang": 1.741, "bond_order": 0.46, "charge": -0.67, "hydrogen_bonds_accepted": 0, "angle_from_the_leaving_atom": 86}], "other_changing_bonds": [{"atoms": "N8–H23", "length_ang": 1.282, "bond_order": 0.45}, {"atoms": "O11–H23", "length_ang": 1.235, "bond_order": 0.42}, {"atoms": "O11–H28", "length_ang": 1.566, "bond_order": 0.19}, {"atoms": "O12–H28", "length_ang": 1.021, "bond_order": 0.67}]}, "intermediate 3", "saddle 4", "the products' complex"]}, "net_reaction": {"about": "That bond's reaction with the neutral reagent, between separate molecules in the continuum with no explicit water, each at 1 mol/L but for water, which is pure. Against eight measured equilibria, ωB97M-V's net reactions are 28 kJ/mol (109%) too favourable for the four in which HF replaces a borate's OH, and 6 (47%) off on average for the rest. Against the NBS tables (Wagman et al., J. Phys. Chem. Ref. Data 11, Suppl. 2, 1982), ωB97M-V in SMD hydrates a lone HF 14 kJ/mol (43%) too weakly, and a water 4 kJ/mol (16%) too strongly, which by itself makes the side with HF too high.", "smiles": "F + N[Si](N)(N)N[Si](N)(N)N >> N[Si](N)(N)F + N[Si](N)(N)N", "free_energy_at_25_C_kJ_per_mol": {"ωB97M-V": -89.8, "PBE0-D3(BJ)": -84.8, "r²SCAN-D4": -93.2, "LC-ωPBE-D3(BJ)": -85.2, "CCSD(T)": -87.9, "ωB97M-V in C-PCM": -91.3}, "energy_without_thermal_terms_by_ωB97M-V_kJ_per_mol": -75.9}, "starts_in_the_search": 9847, "series": ["Si(NH₂)₃ bound to N, in which what changes is the group that leaves", "M(NH₂)₃–NHM(NH₂)₃, in which what changes is the element M", "Si(NH₂)₃–NHSi(NH₂)₃ with each etchant"], "structures_ang": {"the separate cluster": ["N 0.665 1.575 -2.107", "Si 1.224 0.614 -0.791", "N 1.332 -0.965 -1.476", "N 2.629 1.459 -0.245", "N 0.266 0.432 0.635", "Si -1.153 -0.499 0.961", "N -1.053 -2.204 1.181", "N -2.139 -0.341 -0.444", "N -1.681 0.076 2.503", "H -0.098 1.233 -2.685", "H 0.601 2.585 -1.997", "H 1.801 -1.103 -2.368", "H 1.472 -1.768 -0.868", "H 3.324 1.746 -0.932", "H 3.092 1.156 0.610", "H 0.599 0.973 1.432", "H -0.593 -2.575 2.010", "H -0.869 -2.800 0.378", "H -3.013 -0.858 -0.514", "H -2.219 0.563 -0.904", "H -1.711 1.079 2.677", "H -2.477 -0.377 2.947"], "the reactants' complex": ["N -2.019 -1.955 0.161", "Si -0.306 -1.834 -0.111", "N -0.161 -1.738 -1.818", "N 0.766 -3.104 0.331", "N 0.158 -0.475 0.863", "Si 1.670 0.277 1.095", "N 1.883 1.367 -0.383", "N 2.885 -0.893 1.162", "N 1.831 1.428 2.331", "F -0.166 2.971 -0.483", "O -1.876 1.944 1.269", "O -3.256 0.451 -0.714", "O -1.380 1.678 -2.382", "H -2.498 -2.705 -0.339", "H -2.327 -1.968 1.134", "H 0.759 -1.801 -2.246", "H -0.747 -1.084 -2.333", "H 0.900 -3.318 1.318", "H 0.766 -3.962 -0.216", "H -0.618 0.162 1.080", "H 2.766 1.891 -0.379", "H 1.863 0.826 -1.255", "H 3.872 -0.660 1.223", "H 2.712 -1.828 0.794", "H 1.881 1.125 3.302", "H 1.387 2.342 2.259", "H 1.080 2.075 -0.447", "H -1.227 2.373 0.656", "H -2.464 1.443 0.662", "H -2.837 -0.411 -0.456", "H -2.643 0.841 -1.379", "H -1.743 2.316 -3.013", "H -0.911 2.226 -1.690"], "saddle 1": ["N -2.292 -1.803 0.246", "Si -0.560 -1.676 0.167", "N -0.201 -1.849 -1.530", "N 0.438 -2.815 0.981", "N -0.232 -0.128 0.838", "Si 1.190 0.771 1.185", "N 1.732 1.859 -0.230", "N 2.431 -0.427 1.020", "N 1.546 1.582 2.643", "F -0.352 2.449 1.103", "O 0.353 0.715 -2.467", "O -3.523 0.408 -1.121", "O -1.548 2.388 -1.217", "H -2.702 -2.641 -0.170", "H -2.709 -1.671 1.169", "H 0.623 -2.399 -1.775", "H -0.973 -2.131 -2.135", "H 0.446 -2.828 2.000", "H 0.506 -3.764 0.618", "H -1.050 0.478 0.857", "H 2.753 1.894 -0.315", "H 1.360 1.494 -1.131", "H 3.376 -0.247 1.351", "H 2.185 -1.412 1.103", "H 2.080 1.106 3.365", "H 0.946 2.316 3.004", "H 1.376 2.813 -0.118", "H 0.596 0.670 -3.403", "H 0.164 -0.227 -2.180", "H -3.087 -0.356 -0.670", "H -2.840 1.119 -1.124", "H -1.120 2.447 -0.317", "H -0.913 1.864 -1.749"], "intermediate 1": ["N -0.939 -2.438 -0.949", "Si -0.083 -0.971 -1.272", "N 1.161 -0.930 -2.485", "N -1.301 0.132 -1.837", "N 0.704 -0.527 0.183", "Si 0.304 -0.394 1.882", "N 0.390 -1.753 2.949", "N -1.617 -0.913 1.498", "N -0.344 1.162 2.407", "F 1.911 0.095 2.275", "O 2.021 1.761 -2.978", "O 1.482 3.136 -0.588", "O -1.072 2.374 -0.021", "H -0.421 -3.216 -0.544", "H -1.593 -2.789 -1.648", "H 2.030 -1.418 -2.261", "H 0.876 -1.201 -3.427", "H -1.120 0.645 -2.699", "H -2.275 -0.168 -1.819", "H 1.629 -0.135 0.012", "H 1.297 -2.056 3.294", "H -0.267 -2.527 2.919", "H -1.672 -1.705 0.837", "H -2.123 -1.172 2.350", "H 2.001 2.715 0.114", "H 0.311 1.749 2.922", "H -2.147 -0.149 1.069", "H 1.843 2.243 -2.140", "H 1.728 0.834 -2.796", "H 0.542 2.882 -0.388", "H -0.828 1.969 0.860", "H -1.197 1.600 -0.626", "H -1.233 1.163 2.906"], "saddle 2": ["N -2.663 -1.249 1.065", "Si -1.385 -0.158 1.361", "N -0.009 -0.575 2.318", "N -2.048 1.211 2.120", "N -0.702 0.153 -0.274", "Si 0.218 -1.162 -1.165", "N 0.613 -0.737 -2.801", "N 1.921 -0.270 -0.600", "N 0.679 -2.526 -0.235", "F -1.257 -1.892 -1.634", "O 1.745 1.743 2.084", "O 0.529 2.380 -0.253", "O 0.398 2.185 -2.960", "H -3.245 -1.586 1.829", "H -2.575 -1.945 0.328", "H 0.513 -1.397 2.011", "H -0.173 -0.643 3.323", "H -1.456 1.936 2.517", "H -2.954 1.578 1.841", "H -1.509 0.369 -0.873", "H 0.071 -1.189 -3.535", "H 1.588 -0.670 -3.089", "H 2.745 -0.749 -0.977", "H 2.045 -0.236 0.416", "H 0.141 -3.386 -0.282", "H 1.612 -2.682 0.135", "H 0.394 1.202 -3.011", "H 1.218 0.931 2.265", "H 1.356 2.058 1.222", "H -0.124 3.053 -0.010", "H -0.125 1.200 -0.239", "H 0.467 2.350 -1.980", "H 1.971 0.703 -0.917"], "intermediate 2": ["N -2.983 -1.065 0.731", "Si -1.645 -0.136 1.226", "N -0.407 -0.734 2.261", "N -2.236 1.266 1.974", "N -0.762 0.166 -0.338", "Si 0.164 -1.209 -1.200", "N 0.513 -0.895 -2.845", "N 1.871 -0.353 -0.704", "N 0.568 -2.533 -0.181", "F -1.345 -1.920 -1.600", "O 1.771 1.161 2.070", "O 0.659 2.428 0.035", "O 2.193 2.323 -2.015", "H -3.690 -1.348 1.406", "H -2.869 -1.755 -0.009", "H 0.082 -1.564 1.919", "H -0.654 -0.857 3.243", "H -1.622 1.904 2.475", "H -3.074 1.733 1.637", "H -1.479 0.459 -1.013", "H -0.091 -1.232 -3.588", "H 1.374 -0.490 -3.197", "H 2.658 -0.977 -0.906", "H 1.945 -0.103 0.291", "H 0.003 -3.378 -0.190", "H 1.500 -2.706 0.181", "H 1.641 2.333 -2.810", "H 1.055 0.509 2.257", "H 1.366 1.734 1.349", "H 0.076 3.182 0.199", "H -0.174 1.065 -0.195", "H 1.545 2.470 -1.234", "H 2.049 0.520 -1.229"], "saddle 3": ["N -1.202 1.467 2.138", "Si -1.044 0.041 1.202", "N -2.497 -0.557 0.513", "N -0.203 -1.096 2.130", "N -0.071 0.598 -0.237", "Si 0.441 -0.642 -1.586", "N 1.530 -0.013 -2.754", "N 1.866 -1.155 -0.474", "N -0.375 -2.151 -1.444", "F -0.899 -0.021 -2.527", "O 1.618 2.157 2.735", "O 2.757 0.923 0.608", "O -3.224 1.220 -1.633", "H -1.601 1.374 3.073", "H -1.570 2.309 1.693", "H -2.398 -1.378 -0.088", "H -3.278 -0.698 1.154", "H -0.283 -2.095 1.957", "H 0.635 -0.861 2.657", "H -0.574 1.368 -0.694", "H 1.219 0.420 -3.617", "H 2.539 -0.104 -2.699", "H 2.578 -1.686 -0.981", "H 1.575 -1.749 0.306", "H -1.173 -2.380 -2.030", "H 0.083 -2.981 -1.081", "H -2.460 0.923 -2.163", "H 0.662 1.987 2.587", "H 2.061 1.728 1.954", "H 3.187 1.479 -0.058", "H 0.812 1.011 0.121", "H -3.117 0.672 -0.820", "H 2.406 -0.111 0.059"], "intermediate 3": ["N 2.400 0.227 0.841", "Si 1.252 -1.008 0.684", "N 0.959 -1.576 2.288", "N 1.758 -2.014 -0.600", "N -0.381 -0.489 0.139", "Si -0.760 1.010 -1.290", "N -2.435 0.677 -1.026", "N 0.020 2.136 -0.190", "N 0.169 0.065 -2.432", "F -1.125 2.220 -2.444", "O -1.457 2.297 2.130", "O 0.097 0.727 3.853", "O -1.489 -2.045 -3.254", "H 2.998 0.537 0.081", "H 2.584 0.711 1.715", "H 0.174 -2.212 2.430", "H 1.764 -1.922 2.812", "H 2.720 -2.347 -0.623", "H 1.130 -2.716 -0.990", "H -0.879 -1.309 -0.227", "H -3.117 1.056 -1.677", "H -2.790 -0.150 -0.559", "H 0.889 1.809 0.237", "H -0.932 -0.192 0.951", "H 0.937 -0.513 -2.086", "H 0.471 0.568 -3.265", "H -0.900 -1.283 -2.988", "H -0.961 2.271 1.255", "H -2.314 1.886 1.938", "H 0.385 -0.055 3.326", "H -0.462 1.254 3.237", "H -0.891 -2.679 -3.676", "H 0.187 3.059 -0.590"], "saddle 4": ["N 2.139 0.039 1.137", "Si 1.114 -1.267 0.716", "N 0.876 -2.107 2.215", "N 1.811 -1.995 -0.677", "N -0.461 -0.810 0.146", "Si -0.535 1.564 -1.348", "N -2.191 1.142 -1.379", "N -0.013 2.130 0.199", "N 0.565 0.617 -2.294", "F -0.565 2.932 -2.267", "O -1.814 1.591 2.245", "O -0.378 -0.134 3.937", "O -0.901 -0.832 -4.227", "H 2.837 0.403 0.494", "H 2.365 0.254 2.104", "H 0.179 -2.852 2.225", "H 1.703 -2.419 2.724", "H 2.803 -2.225 -0.678", "H 1.289 -2.695 -1.201", "H -0.871 -1.414 -0.566", "H -2.669 1.175 -2.279", "H -2.536 0.363 -0.828", "H 0.769 1.608 0.611", "H -1.168 -0.615 0.854", "H 1.033 -0.180 -1.856", "H 1.261 1.165 -2.804", "H -1.807 -0.858 -3.886", "H -1.211 1.802 1.473", "H -2.585 1.161 1.846", "H 0.050 -0.812 3.361", "H -0.885 0.440 3.320", "H -0.399 -0.300 -3.551", "H 0.195 3.129 0.234"], "the products' complex": ["N -0.972 2.137 2.248", "Si -1.572 1.859 0.664", "N -1.878 0.237 0.110", "N -3.106 2.631 0.589", "N -0.264 2.386 -0.358", "Si 1.867 -0.727 0.663", "N 2.251 -2.105 -0.737", "N 3.469 -0.960 1.271", "N 0.454 -1.637 1.129", "F 1.538 0.465 1.872", "O 1.654 0.340 -0.610", "O -0.018 -2.340 -2.627", "O -1.558 -0.068 -2.609", "H -0.057 1.739 2.457", "H -1.603 2.015 3.037", "H -1.134 -0.438 0.343", "H -2.766 -0.160 0.419", "H -3.718 2.455 -0.205", "H -3.194 3.598 0.894", "H 2.466 -3.032 -0.360", "H 1.448 -2.210 -1.381", "H 3.050 -1.829 -1.314", "H 4.072 -1.732 1.007", "H 3.748 -0.550 2.158", "H -0.608 -3.074 -2.403", "H 0.340 -2.609 0.852", "H -0.447 2.378 -1.362", "H -1.752 0.076 -1.632", "H 1.053 1.106 -0.420", "H -0.599 -1.539 -2.629", "H 0.161 3.281 -0.115", "H -2.424 -0.191 -3.026", "H 0.100 -1.502 2.073"], "saddle 5": ["N -0.439 1.471 -2.627", "Si -0.964 1.066 -1.036", "N -1.581 2.274 -0.025", "N -2.037 -0.230 -1.246", "N 0.598 0.606 -0.212", "Si 0.881 0.533 1.668", "N 1.997 -0.667 2.179", "N -0.550 -0.684 1.827", "N 0.050 1.763 2.556", "F 2.194 1.641 1.388", "O -0.348 -2.847 0.558", "O 1.340 -2.036 -1.220", "O 0.729 -0.955 -3.705", "H 0.276 2.194 -2.722", "H -1.174 1.646 -3.313", "H -2.483 2.717 -0.174", "H -1.215 2.391 0.924", "H -2.656 -0.532 -0.498", "H -1.849 -0.982 -1.904", "H 1.330 1.238 -0.557", "H 1.740 -1.614 2.438", "H 2.992 -0.490 2.265", "H -0.467 -1.776 1.161", "H -0.627 -0.983 2.804", "H 0.546 2.594 2.868", "H -0.729 1.541 3.170", "H 0.345 -0.103 -3.393", "H 0.686 -2.431 -0.542", "H -1.205 -3.025 0.145", "H 2.224 -2.313 -0.938", "H 0.884 -0.326 -0.585", "H 0.972 -1.413 -2.870", "H -1.461 -0.269 1.615"]}, "run_times": ["search by a learned potential (OrbMol-v2) plus a model of solvation (33 atoms): 1,301 s on 32 vCPUs (AMD EPYC).", "convergence of saddles, with the descents to their ends, by B3LYP-D4 in C-PCM water, in PySCF, 5 runs (33 atoms): 605 to 1,030 s each on 16 vCPUs (AMD EPYC).", "relaxation of the lowest candidates by B3LYP-D4 in C-PCM water, in PySCF, 7 runs (33 atoms): 47 to 605 s each on 16 vCPUs (AMD EPYC, Intel Xeon).", "vibrations by B3LYP-D4 in C-PCM water, in PySCF, 10 runs (33 atoms): 678 to 1,233 s each on 32 vCPUs (AMD EPYC, Intel Xeon).", "search by a learned potential (OrbMol-v2) plus a model of solvation, 4 runs (11 to 22 atoms): 122 to 238 s each on 16 vCPUs (AMD EPYC).", "relaxation of the lowest candidates by B3LYP-D4 in C-PCM water, in PySCF (22 atoms): 317 s on 8 vCPUs (AMD EPYC).", "vibrations by B3LYP-D4 in C-PCM water, in PySCF (22 atoms): 383 s on 16 vCPUs (AMD EPYC).", "relaxation of the lowest candidates by B3LYP-D4 in C-PCM water, in PySCF, 4 runs (2 to 13 atoms): 12 to 117 s each on 4 vCPUs (AMD EPYC).", "vibrations by B3LYP-D4 in C-PCM water, in PySCF, 4 runs (2 to 13 atoms): 7 to 189 s each on 4 vCPUs (AMD EPYC).", "search by a learned potential (OrbMol-v2) plus a model of solvation (2 atoms): 11 s on 4 vCPUs (AMD EPYC).", "def2-TZVPD single points in PySCF, in four functionals in SMD water, and in ωB97M-V also in C-PCM and a vacuum, 10 runs (33 atoms): 616 to 1,318 s each on 8 vCPUs (AMD EPYC, Intel Xeon).", "def2-TZVPD single points in PySCF, in four functionals in SMD water, and in ωB97M-V also in C-PCM and a vacuum, 5 runs (2 to 22 atoms): 11 to 472 s each on 4 vCPUs (AMD EPYC)."]}